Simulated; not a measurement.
{"formula": "Fe3AsN", "space_group": "I4/mcm", "property": "altermagnetism and spin splitting", "method": {"name": "r²SCAN", "program": "dft", "known_error": "Its classing of a given order agreed with a second analysis for all 137 antiferromagnets in our tests, so it is as sure as the calculated order and structure."}, "notes": ["The remaining notes are on the crystal's structure and ground state.", "r²SCAN can give a metal moments that are too large, or that the real one lacks, and can choose the wrong order."], "caution": "The crystal's structure or ground state is in some doubt; see the notes after the results.", "structure": {"cell": {"a": 5.417, "c": 8.115}, "sites": [["Fe", "4a", 0, 0, 0.25], ["Fe", "8h", 0.1771, 0.6771, 0], ["As", "4b", 0, 0.5, 0.25], ["N", "4c", 0, 0, 0]], "relaxed_in": "r²SCAN", "starting_structure": "a calculated one from the Alexandria database"}, "values": {"is_altermagnet": false, "largest_spin_moment_within_a_sphere_μB": 2.77, "best_other_order_less_best_altermagnet_meV_per_magnetic_atom": -45}, "ground_state": {"method": "r²SCAN", "program": "dft", "energy_above_hull_meV_per_atom": 107, "magnetic_order": "antiferromagnetic"}, "notes_on_the_results": {"notes": ["In the calculated order, spins are parallel out to 2.82 Å, and opposed in half of the Fe1–Fe2 pairs at 2.85 Å and in all of the Fe1–Fe1 pairs at 3.83 Å. An element's sites are numbered as they come in the structure. The real crystal's pattern can be another.", "It isn't an altermagnet, since a translation takes one spin's atoms to the other's, which makes the two spins' bands the same at every k-point. Of the orders that were searched, the best altermagnet lies 45 meV per Fe higher. That compares the best order of each sort on the structure and k-points of the search's rougher runs, and so leaves out what each gains by relaxing.", "The remaining notes are on the crystal's structure and ground state.", "In its magnetic order, a distortion shifts atoms by up to 0.03 Å, which is averaged out in the structure that is given."]}}